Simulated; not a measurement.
{"formula": "SmMnSbO", "space_group": "P4/nmm", "property": "band gap and magnetic moments under pressure", "method": {"name": "r²SCAN, from cells of slightly less and more volume with the shape and atoms relaxed, at 0 K", "program": "our DFT code", "known_error": "In our tests of r²SCAN on nine mostly stiff crystals without moments, the gap's dE/d ln V was on average 1.0 eV from the measured one and its dE/dP 7 meV per GPa, though a soft crystal's error per GPa can be many times that, and those tests say nothing of a magnet's slopes; none of those tests used our PAW files with 4f in the core."}, "notes": ["With 4f held in the core, the band edges are those of the other electrons, and the real crystal may have a 4f level between them.", "The slopes leave out spin–orbit coupling, which can change them.", "The remaining notes are on the crystal's structure and ground state.", "Sm is calculated as trivalent, with its 4f electrons held in the core, so their moment and levels are left out. Its PAW file is pslibrary's, regenerated with an added f projector that was set by agreement with VASP.", "Sm's empty 4f level may really lie below the conduction band, and narrow the gap.", "The ground state's values with spin–orbit coupling are our DFT code's without it, plus the changes that VASP finds in r²SCAN, since our DFT code can't add it with our PAW files that hold 4f electrons in the core.", "r²SCAN can choose the wrong magnetic order, or give one to a crystal that really has none."], "caution": "Some of these results are doubtful; see the notes after them.", "values": {"gap_slope_with_pressure_meV_per_GPa": -7.7, "gap_slope_with_log_volume_eV": 0.53, "least_direct_gap_slope_with_log_volume_eV": 0.91, "log_moment_slope_with_log_volume": 0.32, "hydrostatic_bulk_modulus_GPa": 68.6}, "structure": {"origin_choice": 2, "cell": {"a": 4.135, "c": 9.51}, "sites": [["Sm", "2c", 0.25, 0.25, 0.3866], ["Mn", "2a", 0.75, 0.25, 0], ["Sb", "2c", 0.25, 0.25, 0.8154], ["O", "2b", 0.75, 0.25, 0.5]], "relaxed_in": "r²SCAN", "starting_structure": "a calculated one from the Materials Project"}, "ground_state": {"method": "r²SCAN", "program": "our DFT code", "energy_above_hull_meV_per_atom": 0, "band_gap_eV": 0.55, "band_gap_with_spin_orbit_eV": 0.46, "magnetic_order_without_4f_moments": "antiferromagnetic"}, "notes_on_the_results": {"notes": ["With 2% less and more volume (steps of 0.02 in ln V), and the shape and atoms relaxed, in the same magnetic order, the pressure changes by +1.43 and −1.31 GPa, which is a bulk modulus of 68.6 GPa. Each 1% of volume changes a by 0.25% and c by 0.49%.", "The r²SCAN gap changes by −11 meV when squeezed and by +10 meV when stretched, so dE/d ln V is 0.53 eV and dE/dP is −7.7 meV per GPa.", "The least direct gap changes by −19 meV when squeezed and by +17 meV when stretched, so its dE/d ln V is 0.91 eV and its dE/dP is −13.3 meV per GPa.", "The integral of the spin density's size, which is 1.11 μB per atom, changes by −0.66% when squeezed and by +0.62% when stretched, so d ln m/d ln V is 0.32.", "A slope of under 1 eV in the volume is within the method's error, so even its sign is unsure.", "The remaining notes are on the crystal's structure and ground state.", "Without a U, the gap in r²SCAN of a compound with moments on an open d shell can be several times too narrow."]}, "run_times": {"this_property": ["Our DFT code, r²SCAN relaxation in a fixed cell, 5 runs (8 atoms, 256 k-points, spin-polarised): from 14 s (1 step) to 26 s (4 steps) on 16 vCPUs (AMD EPYC), summing to 1.7 min.", "Our DFT code, r²SCAN single point with band energies, 3 runs (8 atoms, 256 k-points, spin-polarised): from 29 s to 33 s (both of those: bands at 31 k-points) on 4 vCPUs (AMD EPYC), summing to 92 s.", "Together these used 33 vCPU-minutes."]}}